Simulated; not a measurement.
{"formula": "Ni12Ga3As", "space_group": "P4/mmm", "property": "altermagnetism and spin splitting", "method": {"name": "r²SCAN", "program": "dft", "known_error": "Its classing of a given order agreed with a second analysis for all 137 antiferromagnets in our tests, so it is as sure as the calculated order and structure."}, "caution": "The crystal's structure or ground state is in some doubt; see the notes after the results.", "structure": {"cell": {"a": 3.535, "c": 14.202}, "sites": [["Ni", "1a", 0, 0, 0], ["Ni", "1b", 0, 0, 0.5], ["Ni", "2g", 0, 0, 0.2507], ["Ni", "4i", 0, 0.5, 0.1247], ["Ni", "4i", 0, 0.5, 0.3751], ["Ga", "1c", 0.5, 0.5, 0], ["Ga", "2h", 0.5, 0.5, 0.2481], ["As", "1d", 0.5, 0.5, 0.5]], "relaxed_in": "r²SCAN", "starting_structure": "a calculated one from the Alexandria database"}, "values": {"is_altermagnet": false, "largest_spin_moment_within_a_sphere_μB": 0.38}, "ground_state": {"method": "r²SCAN", "program": "dft", "energy_above_hull_meV_per_atom": 10, "magnetic_order": "antiferromagnetic", "kind_of_order_is_decided_in_this_method": false}, "notes_on_the_results": {"notes": ["In the calculated order, spins are parallel out to 2.51 Å, and opposed in 1/5 of the Ni5–Ni5 pairs at 3.54 Å and in none of the Ni4–Ni5 pairs at 3.56 Å. An element's sites are numbered as they come in the structure. The real crystal's pattern can be another.", "It isn't an altermagnet, since a translation takes one spin's atoms to the other's, which makes the two spins' bands the same at every k-point. None of the orders that were searched is one.", "The remaining notes are on the crystal's structure and ground state.", "The magnetic order is undecided, since the lowest states are too close to rank with confidence. DFT often gives a metal weak moments that the real one lacks, so this one's may not be real."]}}